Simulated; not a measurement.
{"formula": "C18H18ClFeN", "space_group": "P-1", "property": "refractive index and optical absorption", "method": {"name": "r²SCAN+rVV10 by independent particles, moved to HSE06's gap, without excitons, local fields, phonons or spin–orbit coupling", "program": "dft"}, "notes": ["The onsets rest on HSE06's gap, which is too narrow in such crystals, and leave out excitons, which lower a real edge and so take back much of that error, or reverse it. In our two tests, that gap lay 0.3 and 0.4 eV above the measured edge of absorption.", "Coordinates of k are in the reciprocal axes of the conventional cell.", "The remaining notes are on the crystal's structure and ground state.", "In a crystal of molecules, the gap in r²SCAN+rVV10 was typically 35 to 45% narrower than by G₀W₀ in our tests."], "caution": "Some of these results are doubtful; see the notes after them.", "values": {"refractive_index_at_long_wavelengths": 1.83, "electronic_permittivity": 3.35, "refractive_index_at_589_nm": 1.87, "refractive_index_at_589_nm_by_polarisation": {"at 36° from a": 1.7, "at 36° from c": 1.91, "at 14° from b": 2.0}, "birefringence_at_long_wavelengths": 0.26, "birefringence_at_589_nm": 0.3, "abbe_number": 26, "onset_of_direct_absorption_at_1_per_μm_eV": 4.12, "onset_above_band_gap_eV": 0.09, "onset_of_direct_absorption_at_10_per_μm_eV": 4.55, "direct_absorption_at_589_nm_per_μm": 0, "efficiency_of_an_ideal_solar_cell_0.5_μm_thick_by_direct_absorption_percent": 0.0}, "structure": {"cell": {"a": 7.979, "b": 10.107, "c": 10.292, "alpha": 116.68, "beta": 90.22, "gamma": 107.57}, "sites": [["N", "2i", 0.2484, 0.323, 0.447], ["H", "2i", 0.0078, 0.7368, 0.9462], ["H", "2i", 0.0699, 0.4964, 0.8112], ["H", "2i", 0.0367, 0.7388, 0.4669], ["H", "2i", 0.0478, 0.3644, 0.3517], ["H", "2i", 0.0954, 0.0224, 0.6051], ["H", "2i", 0.1418, 0.2292, 0.2273], ["H", "2i", 0.196, 0.544, 0.0338], ["H", "2i", 0.2368, 0.2727, 0.8744], ["H", "2i", 0.2218, 0.6056, 0.5278], ["H", "2i", 0.2543, 0.1621, 0.5176], ["H", "2i", 0.2641, 0.4333, 0.3133], ["H", "2i", 0.2995, 0.9905, 0.1057], ["H", "2i", 0.3678, 0.9252, 0.4871], ["H", "2i", 0.4103, 0.1803, 0.4006], ["H", "2i", 0.4335, 0.3446, 0.6807], ["H", "2i", 0.467, 0.8076, 0.2178], ["H", "2i", 0.4676, 0.8177, 0.9776], ["H", "2i", 0.4755, 0.4304, 0.076], ["Fe", "2i", 0.12, 0.8085, 0.2352], ["C", "2i", 0.022, 0.8221, 0.0602], ["C", "2i", 0.0324, 0.0521, 0.7022], ["C", "2i", 0.0588, 0.5958, 0.2313], ["C", "2i", 0.1074, 0.1827, 0.845], ["C", "2i", 0.1151, 0.7206, 0.379], ["C", "2i", 0.1445, 0.0334, 0.2922], ["C", "2i", 0.1767, 0.9553, 0.1445], ["C", "2i", 0.1719, 0.3389, 0.3291], ["C", "2i", 0.1997, 0.6172, 0.1498], ["C", "2i", 0.2733, 0.1752, 0.4185], ["C", "2i", 0.2848, 0.5936, 0.613], ["C", "2i", 0.2908, 0.8196, 0.3891], ["C", "2i", 0.3109, 0.4511, 0.5833], ["C", "2i", 0.3412, 0.7202, 0.7534], ["C", "2i", 0.3432, 0.7562, 0.2472], ["C", "2i", 0.4004, 0.447, 0.6994], ["C", "2i", 0.425, 0.7162, 0.8694], ["C", "2i", 0.4542, 0.5766, 0.8381], ["Cl", "2i", 0.3026, 0.8926, 0.7847]], "relaxed_in": "r²SCAN+rVV10", "starting_structure": "a measured one from the Crystallography Open Database"}, "ground_state": {"method": "r²SCAN+rVV10", "program": "dft", "energy_above_hull_meV_per_atom": 211, "magnetic_order": "none"}, "notes_on_the_results": {"notes": ["The shift to HSE06's gap, of 1.01 eV, is probably set by d or f levels. It would then be false for the other transitions, and this spectrum far from the real one.", "Every transition is moved up by 1.01 eV, which makes the least direct gap 4.12 eV, as in HSE06. The band gap in HSE06 is 4.03 eV, and without phonons nothing is absorbed between the two.", "The transition across r²SCAN+rVV10's least direct gap, at the zone-boundary point k = (0.5, 0, −0.5), is weak: its Kane energy 2|p|²/m is 0.07 eV, as a mean over polarisations. That is summed over the 2 transitions within about 0.03 eV of the lowest. The first transition at that point whose mean Kane energy is 1 eV or more lies 1.05 eV higher.", "Some polarisation reaches 1 per μm at 4.12 eV, and at 5.54 eV all of them do, a spread of 1.43 eV. The first polarisation lies at 13° from b and the last at 44° from a, 80° apart.", "Up to 11 eV, the mean ε₂, smoothed by 0.1 eV, has peaks of 3.6 at 5.2 eV, 8.0 at 6.3 eV and 3.7 at 8.2 eV.", "If this gap lies between the filled and the empty d levels of Fe, HSE06 may overstate it, since in pyrite it sets such levels over 1 eV farther apart than GW does (Zhang and Jiang, 2021, Front. Chem. 9, 747972). The onsets would then be too high, and the index too low.", "The remaining notes are on the crystal's structure and ground state.", "Its volume ends 7% smaller than in the measured structure from which it began. The calculation leaves out thermal and zero-point expansion."], "on_the_method": {"known_error": "In our test on pyrite, in which so large a shift was set by d levels, this method put the edge of absorption over 1 eV too high."}}, "run_times": {"this_property": ["HSE06 single point with band energies (78 atoms, 8 k-points, bands at 6 k-points): 57 s on 32 vCPUs (Intel Xeon).", "r²SCAN+rVV10 single point with independent-particle optics (78 atoms, 36 k-points, 305 bands, k·p interpolation between the k-points): 2.3 min on 16 vCPUs (Intel Xeon).", "r²SCAN+rVV10 single point with independent-particle optics (78 atoms, 36 k-points, 1 k-point for the optics, 116 empty bands): 33 s on 16 vCPUs (AMD EPYC).", "Together these used 76 vCPU-minutes."]}}